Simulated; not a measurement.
{"formula": "NaRu(PO4)2", "space_group": "R-3", "property": "Mössbauer parameters", "of": {"nucleus": "99Ru"}, "method": {"name": "r²SCAN", "program": "dft", "known_error": "In our tests its isomer shifts missed 11 measured ones by 0.06 mm/s on average, of a range of 1.9."}, "notes": ["The parameters are for atoms at rest. Velocities are for the γ ray of 89.4 keV. The coupling is eQVzz, for the excited level's tabulated quadrupole moment Q of +231 mb (Stone, IAEA, INDC(NDS)-0833, 2021).", "The hyperfine field rests on the calculated magnetic order, leaves out its orbital and dipolar parts, which can be as large, and isn't given as a value. In our tests on two oxides, with parallel spins, it was 0.9 and 2.9 times the measured one.", "The isomer shift is against Ru metal, from the density at the nucleus by a straight line that is fitted to the measured shifts of 11 sites. Four of those are complex ions, which we calculated in salts of our own choice. We haven't compared this nucleus's calculated couplings with measured ones.", "The gradients are those of the magnetic state, whose order, uneven filling of the orbitals or slight distortion can give a site a gradient or an asymmetry that the structure's symmetry forbids.", "The gradient at Ru depends on how its open d shell is filled, which spin–orbit coupling, left out here, can change. In our tests on four salts of Fe with nearly degenerate d orbitals, the splittings were mostly 1.6 to 3 times too large.", "The remaining notes are on the crystal's structure and ground state.", "r²SCAN can choose the wrong magnetic order, or give one to a crystal that really has none."], "caution": "The crystal's structure or ground state is in some doubt; see the notes after the results.", "structure": {"cell": {"a": 4.735, "c": 23.452}, "sites": [["Na", "3a", 0, 0, 0], ["Ru", "3b", 0, 0, 0.5], ["P", "6c", 0, 0, 0.2397], ["O", "6c", 0, 0, 0.3029], ["O", "18f", 0.015, 0.374, 0.8818]], "relaxed_in": "r²SCAN", "starting_structure": "a calculated one, made by putting other elements into a structure from the Materials Project or the Crystallography Open Database and relaxing it with the learned potential PET-OMat"}, "values": {"sites": {"Ru": {"isomer_shift_mm_per_s": 0.0, "quadrupole_coupling_mm_per_s": -0.15, "Vzz_1e21_V_per_m2": -1.97, "asymmetry": 0.38, "Vzz_axis": "at 51° to its shortest bond (to O)", "contact_hyperfine_field_T": null}}}, "ground_state": {"method": "r²SCAN", "program": "dft", "energy_above_hull_meV_per_atom": 53, "magnetic_order": "antiferromagnetic"}, "notes_on_the_results": {"notes": ["At Ru the calculation gives a contact hyperfine field of size 48.9 T.", "By Löwdin's projections, Ru's d orbitals hold 5.85 electrons, and dxy + dx²−y² − (dxz + dyz)/2 − dz² is −0.01, with z along the axis of Vzz. These counts move charge from anions to cations, so they compare only between sites with like neighbours, and to about 0.03 electron. A positive imbalance makes Vzz more positive, but uneven p orbitals, which aren't counted, often outweigh it.", "The remaining notes are on the crystal's structure and ground state.", "A non-collinear magnetic order, of which none was calculated, is likely to be lower.", "Without a U, the gap in r²SCAN of a compound with moments on an open d shell can be several times too narrow.", "The ground state leaves out spin–orbit coupling, which is strong on Ru, and can change or remove the moments, and with them the order and any gap."]}, "run_times": {"this_property": ["r²SCAN single point with electric field gradients (24 atoms, 128 k-points, spin-polarised): 36 s on 16 vCPUs (Intel Xeon).", "r²SCAN single point (24 atoms, 128 k-points, spin-polarised): 43 s on 16 vCPUs (Intel Xeon).", "Together these used 21 vCPU-minutes."]}}